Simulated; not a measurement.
{"material": "amorphous SiO₂/largely crystalline HfO₂ with an oxide layer of 50% Ga and 50% Ta", "family": "dipole layers between amorphous silica and largely crystalline hafnia", "design": {"dopant": "Ta", "codopant": "Ga", "share": 50}, "added_cations_1e14_per_cm2": {"Ga": 3.63, "Ta": 3.63}, "method": "Learned potentials made this structure. NEP89 quenched the two films, and PET-MAD relaxed them, and then, with every mass set to 25 u, melted the middle of the stack at 5000 K, held it at 3200 K for 4.5 ps, cooled it to 1400 K in 9 ps and then to 100 K, and relaxed it. r²SCAN at 500 eV (PAW, Γ point, dipole correction) then relaxed it for up to 12 steps, towards 0.12 eV/Å. Atoms tagged 0 stayed where the potentials put them, and those tagged 2 moved as one body. The undoped stacks' and crystalline oxides' values were calculated beforehand in the DFT code, with the same PAW files. A threshold shift is the vacuum step of a blank, which is the same stack with a layer of HfO₂, less this stack's.", "check_against_measurements": "This method missed its check: for six elements, differences between mean shifts were 0.32 V off, where 0.25 was allowed and predicting no change gives 0.44. That supports a large change's direction, and not its size. The other quantities are unchecked. No measured shift was compared for Ga.", "limits": "There is no silicon channel, gate metal or fixed charge, and the layer was put at the interface by hand. The potentials have no explicit long-range electrostatics. PET-MAD's energies favour large dipoles more than r²SCAN's do, so it probably exaggerates differences between layers. The slab's free faces can set its gap. The melt's height is fixed by an assumed volume for each oxide, which the added thickness mostly repeats.", "note": "This is one small glass. Its step scatters from glass to glass by 0.6 to 1.2 V, depending on the layer, so only the mean of many is a prediction. A state's shares are as the DFT code divides it among the atoms, and another division would give other shares.", "zero_of_the_shifts": "The blank only adds HfO₂ to HfO₂, which should shift nothing, yet its vacuum step lies 0.26 ± 0.05 V from that of the stack with no layer, for an unknown cause. So the zero of these shifts is unsure by about that much, and those from the blank were mostly more negative than the measured ones.", "threshold_shift_of_all_cells_V": {"mean": 0.022, "standard_error": 0.058, "cells": 127, "mean_from_the_stack_with_no_layer": 0.29}, "r2SCAN": {"vacuum_step_hafnia_less_silica_eV": -1.915, "slab_gap_eV": 3.985, "highest_filled_state_shares": {"O": 0.95, "Si": 0.03, "Hf": 0.0, "Ta": 0.0, "Ga": 0.01}, "lowest_empty_state_shares": {"O": 0.39, "Si": 0.01, "Hf": 0.12, "Ta": 0.4, "Ga": 0.07}, "threshold_shift_V": 0.345, "largest_force_left_eV_per_angstrom": 0.062, "dopants": {"Ga": {"effective_coordination_number": 3.88, "oxygen_bond_angstrom": 1.847, "share_of_its_oxygens_on_Si": 0.86, "share_of_its_oxygens_on_Hf": 0.07}, "Ta": {"effective_coordination_number": 4.67, "oxygen_bond_angstrom": 1.929, "share_of_its_oxygens_on_Si": 0.22, "share_of_its_oxygens_on_Hf": 0.61}}, "Si_O_Si_bridges": 39, "oxygens_on_one_Si": 18, "O_O_bonds": 0}, "structure_from_the_learned_potentials": {"cell_angstrom": [10.5, 10.5, 29.0], "elements": "O Si Si O O Si Si O O Si O O O O O O Si Si O O O O O Si O O O O O Si O O Si Si Si O O O O O Si O Si O O Si O Si O O O O O O Si Si Si O Si O Si O O O O O Si Si Si O O O O O O O Hf O O Hf Hf O Hf O Hf O O Hf O O O Hf O O Hf O Hf O O Hf O O O O Hf O O O Hf Hf O O O Hf O Hf O Hf O O O Hf O Hf O Hf O O O Hf O O Hf O O Hf O Hf O O O Hf O O Ta O O Ta O O O O O O O O Ta O Ga Ga O Ga O O Ta Ga O O", "tags": "011101101001001000001100111100000101100011010011010001100011010011011000122121121211212112122221111211222212211222212111211221121211122122112122111111111111111111111111", "positions_angstrom": [[3.617, 1.126, 7.295], [9.534, 1.583, 11.638], [0.544, 3.279, 17.051], [7.289, 0.716, 9.512], [2.63, 7.328, 5.469], [7.219, 3.481, 13.893], [2.081, 1.73, 11.45], [6.095, 4.151, 5.706], [5.805, 6.471, 10.831], [1.507, 3.139, 6.091], [9.418, 0.23, 5.923], [2.14, 8.516, 9.912], [2.141, 4.634, 5.852], [0.182, 6.115, 5.915], [6.247, 3.139, 10.094], [10.441, 2.784, 5.759], [6.279, 2.517, 5.896], [1.749, 6.162, 6.245], [7.219, 9.412, 6.774], [8.988, 1.961, 7.845], [0.556, 1.967, 12.063], [9.114, 0.877, 18.193], [2.459, 2.173, 5.195], [8.832, 9.543, 6.875], [6.519, 4.521, 14.886], [6.408, 8.935, 11.258], [6.818, 9.617, 13.97], [0.884, 4.84, 13.2], [9.32, 8.074, 6.479], [2.61, 7.685, 8.564], [4.846, 8.746, 6.236], [6.202, 2.205, 7.495], [6.778, 5.261, 6.696], [7.031, 0.604, 13.268], [9.443, 6.507, 6.851], [9.823, 0.79, 10.274], [4.234, 10.306, 9.879], [1.699, 2.822, 7.686], [9.465, 6.393, 8.482], [7.808, 2.2, 5.444], [1.235, 6.172, 12.244], [8.209, 7.62, 10.231], [3.26, 8.761, 6.012], [10.45, 6.419, 11.19], [5.09, 1.649, 5.179], [9.194, 1.832, 6.221], [2.552, 1.997, 9.898], [3.117, 9.536, 10.756], [9.324, 9.931, 8.374], [8.22, 5.111, 10.432], [3.969, 6.852, 8.878], [2.619, 8.9, 7.49], [6.53, 4.688, 8.196], [8.534, 0.754, 12.665], [7.444, 3.819, 10.983], [3.077, 2.262, 8.322], [6.088, 8.315, 7.142], [6.265, 6.781, 6.651], [9.198, 6.348, 10.093], [2.538, 5.83, 11.366], [3.602, 1.123, 5.665], [2.337, 0.124, 11.668], [8.343, 5.433, 6.352], [1.749, 6.509, 7.852], [5.741, 0.555, 12.249], [3.83, 2.73, 15.271], [5.746, 3.326, 8.573], [8.81, 0.804, 9.018], [6.602, 7.721, 10.178], [5.972, 8.356, 8.774], [3.092, 10.142, 5.162], [4.138, 3.494, 8.423], [1.123, 1.914, 17.719], [0.276, 7.952, 21.815], [0.325, 9.704, 23.769], [8.788, 8.068, 18.304], [1.691, 9.702, 22.295], [3.862, 8.437, 11.756], [9.376, 2.748, 19.97], [6.939, 2.695, 22.313], [10.245, 7.808, 19.694], [5.528, 0.95, 21.825], [5.498, 1.91, 16.329], [3.554, 0.904, 18.248], [9.531, 4.446, 23.405], [6.643, 7.029, 16.097], [8.383, 9.7, 23.835], [10.448, 4.458, 19.769], [1.394, 4.376, 18.004], [8.051, 4.445, 22.026], [7.116, 4.588, 18.336], [6.939, 6.196, 22.313], [3.126, 9.7, 23.829], [8.385, 6.199, 23.835], [1.69, 2.701, 22.292], [6.791, 9.685, 20.16], [5.47, 8.066, 19.69], [3.483, 5.265, 14.026], [9.338, 6.022, 19.816], [6.943, 9.697, 22.308], [1.531, 10.056, 19.876], [6.223, 8.779, 17.944], [5.569, 2.695, 23.785], [5.524, 4.445, 21.827], [1.689, 6.202, 22.294], [2.805, 7.952, 22.011], [1.384, 6.117, 20.115], [8.054, 7.947, 22.021], [9.529, 7.948, 23.405], [5.539, 4.353, 19.649], [6.197, 6.246, 20.155], [5.525, 7.941, 21.826], [8.384, 2.695, 23.838], [9.532, 0.949, 23.404], [5.57, 6.194, 23.785], [2.773, 9.483, 18.388], [0.274, 4.451, 21.813], [5.174, 0.961, 19.733], [4.177, 9.664, 19.934], [3.831, 7.672, 18.521], [0.327, 2.701, 23.77], [2.95, 2.859, 18.681], [6.687, 2.642, 20.146], [4.272, 4.449, 23.407], [5.569, 9.698, 23.776], [2.415, 6.267, 18.276], [6.534, 0.94, 18.2], [2.808, 0.95, 22.009], [9.576, 3.687, 17.558], [4.273, 7.948, 23.407], [3.695, 4.925, 19.057], [7.292, 2.755, 16.511], [0.064, 1.035, 19.679], [2.804, 4.454, 22.011], [0.325, 6.199, 23.771], [7.902, 2.591, 18.409], [0.279, 0.955, 21.813], [4.274, 0.948, 23.405], [6.729, 3.934, 12.42], [1.459, 2.701, 20.165], [8.056, 0.948, 22.018], [7.511, 5.278, 16.415], [3.127, 2.701, 23.821], [3.127, 6.202, 23.826], [8.017, 9.747, 18.481], [1.22, 7.978, 18.311], [1.614, 7.309, 13.433], [6.384, 8.928, 15.951], [0.948, 3.529, 15.465], [9.442, 9.752, 19.981], [7.968, 9.725, 16.418], [2.888, 2.705, 12.512], [8.693, 2.832, 11.127], [2.609, 8.862, 16.083], [4.133, 2.622, 20.251], [4.884, 3.08, 17.852], [2.699, 3.684, 14.152], [6.646, 1.909, 14.205], [10.06, 4.535, 14.452], [4.002, 6.626, 10.711], [8.825, 3.352, 13.903], [5.929, 0.086, 10.428], [2.607, 6.22, 16.255], [4.691, 8.111, 14.381], [2.897, 7.485, 14.911], [5.344, 8.959, 12.831], [9.249, 5.634, 15.596], [5.212, 10.439, 16.023]]}, "structure_after_r2SCAN": {"cell_angstrom": [10.5, 10.5, 29.0], "elements": "O Si Si O O Si Si O O Si O O O O O O Si Si O O O O O Si O O O O O Si O O Si Si Si O O O O O Si O Si O O Si O Si O O O O O O Si Si Si O Si O Si O O O O O Si Si Si O O O O O O O Hf O O Hf Hf O Hf O Hf O O Hf O O O Hf O O Hf O Hf O O Hf O O O O Hf O O O Hf Hf O O O Hf O Hf O Hf O O O Hf O Hf O Hf O O O Hf O O Hf O O Hf O Hf O O O Hf O O Ta O O Ta O O O O O O O O Ta O Ga Ga O Ga O O Ta Ga O O", "tags": "011101101001001000001100111100000101100011010011010001100011010011011000122121121211212112122221111211222212211222212111211221121211122122112122111111111111111111111111", "positions_angstrom": [[3.617, 1.126, 7.295], [9.588, 1.653, 11.572], [0.659, 3.438, 16.861], [7.325, 0.734, 9.524], [2.63, 7.328, 5.469], [7.282, 3.55, 13.832], [2.118, 1.748, 11.434], [6.095, 4.151, 5.706], [5.842, 6.503, 10.838], [1.507, 3.139, 6.091], [9.418, 0.23, 5.923], [2.128, 8.536, 9.9], [2.141, 4.634, 5.852], [0.182, 6.115, 5.915], [6.265, 3.132, 10.08], [10.441, 2.784, 5.759], [6.279, 2.517, 5.896], [1.749, 6.162, 6.245], [7.219, 9.412, 6.774], [8.988, 1.961, 7.845], [0.599, 2.026, 12.036], [9.24, 1.067, 17.965], [2.459, 2.173, 5.195], [8.832, 9.543, 6.875], [6.592, 4.668, 14.75], [6.426, 8.983, 11.206], [6.901, 9.707, 13.836], [0.97, 4.896, 13.063], [9.32, 8.074, 6.479], [2.61, 7.685, 8.564], [4.846, 8.746, 6.236], [6.202, 2.205, 7.495], [6.778, 5.261, 6.696], [7.051, 0.699, 13.148], [9.443, 6.507, 6.851], [9.886, 0.816, 10.239], [4.22, 10.309, 9.832], [1.699, 2.822, 7.686], [9.465, 6.393, 8.482], [7.808, 2.2, 5.444], [1.265, 6.245, 12.13], [8.23, 7.674, 10.211], [3.26, 8.761, 6.012], [10.449, 6.482, 11.146], [5.09, 1.649, 5.179], [9.194, 1.832, 6.221], [2.561, 1.989, 9.881], [3.108, 9.553, 10.73], [9.324, 9.931, 8.374], [8.21, 5.171, 10.417], [3.969, 6.852, 8.878], [2.619, 8.9, 7.49], [6.53, 4.688, 8.196], [8.557, 0.858, 12.582], [7.48, 3.842, 10.921], [3.077, 2.262, 8.322], [6.088, 8.315, 7.142], [6.265, 6.781, 6.651], [9.2, 6.391, 10.075], [2.533, 5.884, 11.226], [3.602, 1.123, 5.665], [2.357, 0.144, 11.671], [8.343, 5.433, 6.352], [1.749, 6.509, 7.852], [5.739, 0.616, 12.164], [3.89, 2.899, 15.198], [5.746, 3.326, 8.573], [8.835, 0.81, 9.013], [6.628, 7.744, 10.164], [5.972, 8.356, 8.774], [3.092, 10.142, 5.162], [4.138, 3.494, 8.423], [1.23, 2.078, 17.536], [0.413, 8.158, 21.569], [0.461, 9.909, 23.524], [8.937, 8.252, 18.057], [1.827, 9.907, 22.049], [3.876, 8.469, 11.729], [9.505, 2.942, 19.738], [7.076, 2.901, 22.068], [10.384, 8.002, 19.452], [5.665, 1.156, 21.579], [5.578, 2.021, 16.182], [3.716, 1.127, 17.974], [9.668, 4.652, 23.16], [6.774, 7.185, 15.923], [8.52, 9.905, 23.589], [10.573, 4.65, 19.535], [1.511, 4.558, 17.776], [8.187, 4.65, 21.781], [7.266, 4.768, 18.125], [7.076, 6.402, 22.067], [3.263, 9.906, 23.584], [8.522, 6.405, 23.589], [1.827, 2.906, 22.047], [6.932, 9.874, 19.93], [5.586, 8.266, 19.463], [3.576, 5.386, 13.8], [9.471, 6.221, 19.6], [7.079, 9.903, 22.063], [1.684, 10.285, 19.619], [6.363, 8.946, 17.748], [5.706, 2.901, 23.54], [5.66, 4.65, 21.581], [1.826, 6.408, 22.049], [2.942, 8.158, 21.765], [1.517, 6.312, 19.872], [8.191, 8.153, 21.776], [9.666, 8.154, 23.159], [5.674, 4.553, 19.415], [6.32, 6.448, 19.91], [5.662, 8.146, 21.581], [8.521, 2.9, 23.593], [9.668, 1.154, 23.158], [5.707, 6.399, 23.54], [2.912, 9.696, 18.133], [0.411, 4.656, 21.568], [5.297, 1.184, 19.504], [4.309, 9.881, 19.676], [3.956, 7.869, 18.287], [0.463, 2.907, 23.525], [3.09, 3.071, 18.459], [6.81, 2.83, 19.913], [4.409, 4.655, 23.162], [5.706, 9.903, 23.53], [2.545, 6.466, 18.049], [6.662, 1.097, 17.981], [2.944, 1.155, 21.763], [9.688, 3.866, 17.326], [4.409, 8.154, 23.162], [3.835, 5.116, 18.782], [7.389, 2.889, 16.294], [0.196, 1.239, 19.437], [2.94, 4.659, 21.765], [0.462, 6.405, 23.526], [8.018, 2.768, 18.171], [0.415, 1.161, 21.567], [4.411, 1.154, 23.16], [6.778, 3.95, 12.355], [1.591, 2.92, 19.934], [8.193, 1.153, 21.773], [7.64, 5.454, 16.215], [3.264, 2.906, 23.576], [3.264, 6.408, 23.581], [8.157, 9.928, 18.252], [1.362, 8.185, 18.088], [1.627, 7.404, 13.282], [6.491, 9.074, 15.77], [1.051, 3.65, 15.281], [9.585, 9.941, 19.746], [8.065, 9.924, 16.214], [2.964, 2.733, 12.447], [8.768, 2.895, 11.011], [2.656, 9.015, 15.84], [4.238, 2.829, 20.047], [5.08, 3.242, 17.712], [2.782, 3.816, 14.011], [6.663, 1.988, 14.105], [10.129, 4.614, 14.284], [4.051, 6.65, 10.7], [8.887, 3.409, 13.817], [5.917, 0.105, 10.346], [2.7, 6.354, 16.038], [4.787, 8.195, 14.291], [2.958, 7.621, 14.704], [5.381, 9.04, 12.746], [9.357, 5.802, 15.355], [5.269, 10.542, 15.852]]}, "run_times": ["melt and quench of 2 cells with the learned potential PET-MAD, 64 runs (168 atoms): 1,980 to 5,431 s each on 4 vCPUs (AMD EPYC, Intel Xeon).", "r²SCAN relaxation, 128 runs (168 atoms): 87 to 1,129 s each on 16 vCPUs (AMD EPYC, Intel Xeon).", "HSE06 single point, 4 runs (168 atoms): 411 to 964 s each on 16 vCPUs (AMD EPYC, Intel Xeon)."]}